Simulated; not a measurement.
{"formula": "CrMnRuSn", "space_group": "F-43m", "property": "orbital make-up of the electronic states", "method": {"name": "r²SCAN, with Löwdin's projections of the states", "program": "our DFT code", "known_error": "In our tests on 61 crystals, our DFT code and VASP agreed within 0.05 eV on a centre and 1 point on a share nine times in ten, but another choice of orbitals often changes a share by 10 to 60% of itself, and typically moves a centre by 0.1 eV, or by 0.3 for an early metal's d and 0.7 for a metal's p."}, "notes": ["Our DFT code projects the states on free atoms' orbitals, made orthogonal by Löwdin's method, and our own script averages over energy, so counts and shares are approximate.", "A shell's centre is the mean energy of the middle 80% of its filled states, over all its element's atoms, and its marks are the means around their 10% and 90% points. Its count includes its share of the bonds, so a formally empty shell has one too.", "Energies are from the Fermi level, and states are counted down to −12 eV, or −17 for Cr 3d, Sn 5s and Sn 5p. A shell may have gaps between its marks, so its centre is a mean and needn't be a level. Weight in a distant band can pull a mark far out, and the centre too.", "Densities of states are of both spins, and are converged to about 5%, except beside narrow peaks and in dips. Those at the Fermi level are averaged over about 0.1 eV, so beside a steep edge they take in its tail.", "The rest of the states lies in shells that aren't named, such as most elements' outer s, or in no orbital, as between the atoms. Most metals' empty p shells aren't projected on, so their neighbours' counts and shares take in part of that weight.", "These states are calculated without spin–orbit coupling, which would split Sn 5p.", "The remaining notes are on the crystal's structure and ground state.", "r²SCAN can give a metal moments that are too large, or that the real one lacks, and can choose the wrong order."], "structure": {"cell": {"a": 6.272}, "sites": [["Cr", "4a", 0, 0, 0], ["Mn", "4c", 0.25, 0.25, 0.25], ["Ru", "4b", 0.5, 0.5, 0.5], ["Sn", "4d", 0.75, 0.75, 0.75]], "relaxed_in": "r²SCAN", "starting_structure": "a calculated one from the Alexandria database"}, "values": {"filled_shells": {"Cr 3d": {"electrons_per_atom": 5.1, "centre_eV": -2.39, "lower_mark_eV": -4.4, "upper_mark_eV": -1.0}, "Mn 3d": {"electrons_per_atom": 5.5, "centre_eV": -2.96, "lower_mark_eV": -4.4, "upper_mark_eV": -1.2}, "Ru 4d": {"electrons_per_atom": 7.6, "centre_eV": -2.32, "lower_mark_eV": -4.6, "upper_mark_eV": -0.8}, "Sn 5s": {"electrons_per_atom": 1.3, "centre_eV": -8.63, "lower_mark_eV": -9.8, "upper_mark_eV": -3.9}, "Sn 5p": {"electrons_per_atom": 3.0, "centre_eV": -3.95, "lower_mark_eV": -5.9, "upper_mark_eV": -1.2}}, "states_at_the_fermi_level_per_eV_per_atom": 0.39, "mean_states_per_eV_per_atom_in_ranges_from_the_fermi_level": {"−1.5 to 0 eV": 0.79, "−0.3 to 0 eV": 0.53, "0 to 0.3 eV": 0.3, "0 to 1.5 eV": 0.54}, "shares_at_the_fermi_level_percent": {"Ru 4d": 34, "Cr 3d": 31, "Sn 5p": 12, "Mn 3d": 12, "Sn 5s": 1, "the rest": 9}, "states_at_the_fermi_level_per_eV_per_atom_of_its_element": {"Cr 3d": 0.49, "Mn 3d": 0.19, "Ru 4d": 0.54, "Sn 5s": 0.021, "Sn 5p": 0.19}}, "ground_state": {"method": "r²SCAN", "program": "our DFT code", "energy_above_hull_meV_per_atom": 0, "magnetic_order": "ferrimagnetic"}, "notes_on_the_results": {"notes": ["Within 1.5 eV of the Fermi level the density of states, per eV and atom and averaged over about 0.1 eV, is highest (2.50) at the lower end of that range. Within 1.5 eV of the Fermi level it is lowest (0.22) at +0.40 eV."]}, "run_times": {"this_property": ["Our DFT code, r²SCAN single point with density of states (4 atoms, 10×10×10 k-mesh, 18×18×18 k-mesh for the density of states, spin-polarised): 60 s on 4 vCPUs (AMD EPYC)."]}}